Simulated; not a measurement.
{"formula": "Sr4Cu3Zn", "space_group": "Pmm2", "property": "Bader charges", "method": {"name": "r²SCAN, with Bader's analysis of the density", "program": "our DFT code", "known_error": "In our tests on over 100 crystals, our DFT code's and VASP's mean charges of an element differed by 0.01 e in the median, and by about 0.3 e at most, in perchlorates, where our DFT code's match a calculation with all the electrons."}, "notes": ["Sites are numbered by element in the order of the structure's list, and are given only where an element's atoms differ by 0.05 e or more.", "A Bader charge is not an oxidation state: in a salt it's usually smaller, and in an alloy it also counts how the atoms share the space.", "Our own script averages the atoms' charges, and gives any maximum of the density on a bond between two like atoms of a non-metal or metalloid to those atoms.", "Electrons between the atoms, as in an electride, count as an atom's unless the density has a maximum there."], "structure": {"cell": {"a": 4.512, "b": 4.417, "c": 11.674}, "sites": [["Sr", "1a", 0, 0, 0], ["Sr", "1b", 0, 0.5, 0.2868], ["Sr", "1c", 0.5, 0, 0.5035], ["Sr", "1d", 0.5, 0.5, 0.7777], ["Cu", "1a", 0, 0, 0.6893], ["Cu", "1b", 0, 0.5, 0.5912], ["Cu", "1c", 0.5, 0, 0.1945], ["Zn", "1d", 0.5, 0.5, 0.0895]], "relaxed_in": "r²SCAN", "starting_structure": "a calculated one from the Alexandria database"}, "values": {"mean_charges_e": {"Sr": 1.21, "Cu": -1.23, "Zn": -1.14}, "charges_of_unlike_sites_e": {"Cu1": -1.2, "Cu2": -1.21, "Cu3": -1.28}, "mean_basin_volumes_Å3": {"Sr": 24.3, "Cu": 33.5, "Zn": 35.1}}, "ground_state": {"method": "r²SCAN", "program": "our DFT code", "energy_above_hull_meV_per_atom": 34, "magnetic_order": "none"}, "run_times": {"this_property": ["Our DFT code, r²SCAN single point with Bader charges (8 atoms, 384 k-points): 66 s on 4 vCPUs (AMD EPYC)."]}}